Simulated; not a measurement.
{"material": "amorphous Si₃₈Hf₃₆La₂₆ oxide", "nominal_atomic_percent": {"Hf": 12.54, "La": 9.06, "O": 65.16, "Si": 13.24}, "how_its_cells_were_made": "The learned potential PET-MAD-S 1.6 cooled 6 melts of about 100 atoms (starting temperature 4200 to 4500 K) at 93 to 98 K/ps, with its pressure corrected to DFT's, to 45% of their starting temperature, and then to 300 K in a few ps. VASP, in r²SCAN+rVV10 without spin, then relaxed each glass's atoms and volume at 0 K. Springs kept the hot anions from pairing. So fast a quench leaves more disorder than a real glass has, and the composition may really crystallise or unmix.", "cells": 6, "density": {"method": "The volume that VASP's r²SCAN+rVV10 gave after the learned potential's quench.", "known_error": "It was 4% from the measured density (root mean square) in 45 oxide glasses and dense films.", "g_per_cm3": 5.89}, "thermal_conductivity": {"method": "Calculated by the harmonic theory of Allen and Feldman, in r²SCAN+rVV10 without spin, by our plane-wave PAW DFT code. That relaxed each cell's atoms again at its volume, to 0.003 eV/Å, and found its force constants by perturbation theory, at 500 eV and Γ. They were interpolated to 4×4×4 wavevectors, with the long-ranged forces of the Born charges. A mode's diffusivity sums its couplings to the others by the heat flux, and we gave that sum's delta function a Gaussian's standard deviation of 1.1 to 1.2 meV, which is four spacings of the lower half of the modes. The modes have Bose–Einstein statistics, and the structure is frozen at every temperature. Anharmonicity, the long free paths of sound waves, any electrons' heat and a film's interfaces are left out.", "known_error": "It usually reads low, and it failed its check on films. For about 55 bulk oxide glasses at room temperature, it gave a median 0.8 of the measured value, and 0.65 to 1.1 for eight in ten. About a quarter of those were measured as diffusivities, which we multiplied by our own heat capacities. For 19 oxide and nitride films the median was 0.8 too, but that range was 0.5 to 1.6, and it predicted the changes between one laboratory's films no better than assuming none. In–Zn and In–Ga–Zn oxides read 0.45 to 0.75, and no oxide of Hf or Zr could be checked. Other temperatures are nearly unchecked, and the cold values can be much lower still, as Si₃N₄'s was at 100 K.", "numerical_tests": "In tests on three to fourteen oxide cells each, other k-points, a higher cutoff or HSE06 moved the value at 300 K by under 2%. Twice the atoms moved Al₂O₃'s by 2%, and SiO₂'s by −1 ± 8%. VASP's force constants, with our own sum, agreed within 3% in two cells.", "at_300_k_w_per_m_k": 0.612, "its_standard_error_over_the_cells": 0.01, "by_cell_at_300_k_w_per_m_k": {"1": 0.618, "2": 0.608, "3": 0.618, "4": 0.633, "5": 0.645, "6": 0.548}, "thermal_diffusivity_at_300_k_mm2_per_s": 0.288, "by_temperature_w_per_m_k": {"100 K": 0.333, "150 K": 0.44, "200 K": 0.516, "250 K": 0.571, "300 K": 0.612, "400 K": 0.664, "500 K": 0.696, "600 K": 0.715}}, "minimum_thermal_conductivity": {"method": "Cahill and Pohl's formula, for comparison, with the speeds of sound from Voigt's averages of VASP's r²SCAN+rVV10 elastic constants. For those a learned potential proposed how the ions follow a strain.", "known_error": "For about 75 oxides and nitrides, the value at 300 K was a median 1.0 times the measured one, and 0.7 to 1.6 for eight in ten. Such cells' Young's moduli average about a fifth under the measured ones, so the speeds are probably a tenth low.", "longitudinal_and_transverse_speeds_km_per_s": [4.67, 2.45], "at_300_k_w_per_m_k": 0.84, "at_high_temperature_w_per_m_k": 0.92}, "thermodynamics": {"method": "Our harmonic sums over the same r²SCAN+rVV10 modes of our DFT code, at constant volume.", "known_error": "They weren't checked against measurements. They leave out anharmonicity, expansion, the glass transition and the configurational entropy.", "heat_capacity_j_per_g_k": {"100 K": 0.155, "150 K": 0.227, "200 K": 0.283, "250 K": 0.327, "300 K": 0.361, "400 K": 0.407, "500 K": 0.437, "600 K": 0.455}, "vibrational_entropy_at_300_k_j_per_k_and_mole_of_atoms": 19.3, "zero_point_energy_mev_per_atom": 78.0}, "vibrations": {"method": "Our sums over the same harmonic r²SCAN+rVV10 modes and Allen–Feldman diffusivities of our DFT code, with the cells pooled. A participation ratio is 1 where all atoms share a mode's energy equally.", "known_error": "They weren't checked against measurements. In four cells of various glasses, VASP's wavenumbers agreed within about 5 cm⁻¹ (root mean square). So small a cell describes the lowest band poorly, and overstates a localised mode's participation ratio.", "columns": ["per cent of the modes", "their mean diffusivity in mm²/s", "per cent of the conductivity at 300 K", "their mean participation ratio at Γ", "per cent of the infrared intensity at Γ, by the Born charges of every cell"], "by_wavenumber_per_cm": {"0 to 100": [10.3, 0.515, 25.7, 0.21, 1.0], "100 to 200": [17.6, 0.332, 27.4, 0.32, 5.8], "200 to 300": [14.5, 0.238, 15.1, 0.37, 11.7], "300 to 400": [13.1, 0.228, 11.6, 0.32, 12.5], "400 to 500": [11.4, 0.227, 8.7, 0.3, 12.9], "500 to 600": [10.0, 0.242, 6.9, 0.29, 10.9], "600 to 700": [4.8, 0.172, 1.9, 0.16, 5.2], "700 to 800": [3.1, 0.065, 0.4, 0.09, 3.7], "800 to 900": [5.0, 0.079, 0.5, 0.09, 11.7], "900 to 1000": [6.1, 0.153, 1.0, 0.13, 14.0], "1000 to 1100": [3.5, 0.195, 0.6, 0.1, 8.8], "1100 to 1200": [0.6, 0.12, 0.0, 0.04, 1.7], "1200 to 1300": [0.1, 0.034, 0.0, 0.02, 0.2]}}, "dielectric_response": {"method": "Perturbation theory in r²SCAN+rVV10 by our DFT code, on a shifted 2×2×2 mesh, with the ions' part from the harmonic modes at Γ. One soft mode can dominate that part in a cell, so these are medians over every cell.", "known_error": "These weren't themselves checked against measurements. In 356 oxide cells both constants were a median 2% above those of a method in VASP, whose static constant erred by about 25% against measured oxides. That one was 1.6 to 1.8 times too high for five of nine films with much La or Zr, and only 0.4 to 0.6 of the four highest measured constants, those of Nb₂O₅, SrTa₂O₆, LaLuO₃ and a bismuth borate.", "electronic_dielectric_constant": 3.47, "static_dielectric_constant": 13.7, "mean_born_charges_e": {"Hf": 4.71, "La": 4.13, "O": -2.16, "Si": 3.35}}, "run_times": ["r²SCAN+rVV10 relaxation, perturbation theory with a field and Allen–Feldman sums in our DFT code, 6 runs (98 to 103 atoms): 619 to 766 s each on 16 vCPUs (AMD EPYC)."]}